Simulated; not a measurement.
{"formula": "Sr2ScInTe5", "space_group": "Cmc2_1", "property": "electric field gradients and quadrupole couplings", "method": {"name": "r²SCAN+rVV10", "program": "dft", "known_error": "In our tests on 74 crystals, 83 quadrupole couplings of various elements lay typically 10% from the measured ones, and within 25% four times in five, though small ones can be far off."}, "notes": ["The gradients are for atoms at rest. Vzz is the tensor's principal value of largest size. A coupling is the size of eQVzz/h, for the isotope's tabulated quadrupole moment Q (Stone, IAEA, INDC(NDS)-0833, 2021). A site's number counts its element's sites in the structure's order.", "Spin–orbit coupling is left out, which can move the gradients at and beside In and Te. In our tests it moved some heavy elements' by next to nothing, and Bi's in Bi₂Se₃ by over half.", "The remaining notes are on the crystal's structure and ground state.", "Without spin–orbit coupling, a narrow gap in r²SCAN+rVV10 of a compound of Sb, Te, Hg or Tl can be too wide as well as too narrow.", "With spin–orbit coupling a gap in r²SCAN+rVV10 is usually too narrow, so it needn't be nearer the real one than the gap without."], "caution": "Some of these results are doubtful; see the notes after them.", "values": {"sites": {"Sr1": {"Vzz_1e21_V_per_m2": -2.85, "asymmetry": 0.78, "isotope": "87Sr", "quadrupole_coupling_size_MHz": 21.0, "highest_NQR_line_MHz": 3.32}, "Sr2": {"Vzz_1e21_V_per_m2": -1.79, "asymmetry": 0.64, "isotope": "87Sr", "quadrupole_coupling_size_MHz": 13.2, "highest_NQR_line_MHz": 2.13}, "Sc": {"Vzz_1e21_V_per_m2": 0.6, "asymmetry": 0.48, "isotope": "45Sc", "quadrupole_coupling_size_MHz": 3.2, "highest_NQR_line_MHz": 0.668}, "In": {"Vzz_1e21_V_per_m2": 9.5, "asymmetry": 0.84, "Vzz_axis": "towards a neighbouring Te", "isotope": "115In", "quadrupole_coupling_size_MHz": 177, "highest_NQR_line_MHz": 27.8}, "Te1": {"Vzz_1e21_V_per_m2": -26.8, "asymmetry": 0.68}, "Te2": {"Vzz_1e21_V_per_m2": -9.03, "asymmetry": 0.54}, "Te3": {"Vzz_1e21_V_per_m2": 14.2, "asymmetry": 0.36}, "Te4": {"Vzz_1e21_V_per_m2": -6.3, "asymmetry": 0.32}, "Te5": {"Vzz_1e21_V_per_m2": 38.5, "asymmetry": 0.09}}}, "structure": {"cell": {"a": 4.373, "b": 19.558, "c": 13.85}, "sites": [["Sr", "4a", 0, 0.1176, 0], ["Sr", "4a", 0, 0.1326, 0.3646], ["Sc", "4a", 0, 0.2113, 0.6581], ["In", "4a", 0, 0.4434, 0.2416], ["Te", "4a", 0, 0.0531, 0.6191], ["Te", "4a", 0, 0.2879, 0.0173], ["Te", "4a", 0, 0.3057, 0.3093], ["Te", "4a", 0, 0.3569, 0.6787], ["Te", "4a", 0, 0.495, 0.9165]], "relaxed_in": "r²SCAN+rVV10", "starting_structure": "a calculated one from the Alexandria database"}, "ground_state": {"method": "r²SCAN+rVV10", "program": "dft", "energy_above_hull_meV_per_atom": 27, "magnetic_order": "none"}, "notes_on_the_results": {"notes": ["By Löwdin's projections, In's p orbital along the axis of Vzz holds 0.56 electrons, and the two across it 0.63 each on average. These counts move charge from anions to cations, so they compare only between sites with like neighbours, and to about 0.03 electron. In our tests an imbalance of under 0.2 electron followed the gradient poorly.", "Where the asymmetry is near 1, Vzz's sign and axis say little."]}, "run_times": {"this_property": ["r²SCAN+rVV10 single point with electric field gradients (18 atoms, 80 k-points): 27 s on 16 vCPUs (AMD EPYC).", "r²SCAN+rVV10 single point (18 atoms, 80 k-points): 40 s on 16 vCPUs (AMD EPYC).", "Together these used 18 vCPU-minutes."]}}